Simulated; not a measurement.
{"formula": "Y6GaAs2Se3", "space_group": "C2/m", "property": "Bader charges", "method": {"name": "r²SCAN, with Bader's analysis of the density", "program": "our DFT code", "known_error": "In our tests on over 100 crystals, our DFT code's and VASP's mean charges of an element differed by 0.01 e in the median, and by about 0.3 e at most, in perchlorates, where our DFT code's match a calculation with all the electrons."}, "notes": ["Sites are numbered by element in the order of the structure's list, and are given only where an element's atoms differ by 0.05 e or more.", "A Bader charge is not an oxidation state: in a salt it's usually smaller, and in an alloy it also counts how the atoms share the space.", "Our own script averages the atoms' charges, and gives any maximum of the density on a bond between two like atoms of a non-metal or metalloid to those atoms.", "Electrons between the atoms, as in an electride, count as an atom's unless the density has a maximum there."], "structure": {"cell": {"a": 18.013, "b": 4.067, "c": 8.312, "beta": 103.58}, "sites": [["Y", "4i", 0.1621, 0, 0.088], ["Y", "4i", 0.1697, 0, 0.576], ["Y", "4i", 0.4984, 0, 0.7554], ["Ga", "2a", 0, 0, 0], ["As", "4i", 0.3326, 0, 0.6648], ["Se", "2c", 0, 0, 0.5], ["Se", "4i", 0.3309, 0, 0.1682]], "relaxed_in": "r²SCAN", "starting_structure": "a calculated one from the Alexandria database"}, "values": {"mean_charges_e": {"Y": 1.75, "Ga": -2.07, "As": -1.94, "Se": -1.52}, "charges_of_unlike_sites_e": {"Y1": 1.75, "Y2": 1.81, "Y3": 1.7}, "mean_basin_volumes_Å3": {"Y": 16.1, "Ga": 34.2, "As": 33.2, "Se": 32.8}}, "ground_state": {"method": "r²SCAN", "program": "our DFT code", "energy_above_hull_meV_per_atom": 16, "magnetic_order": "none"}, "run_times": {"this_property": ["Our DFT code, r²SCAN single point with Bader charges (12 atoms, 288 k-points): 19 s on 16 vCPUs (AMD EPYC)."]}}